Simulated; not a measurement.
{"formula": "La3Ir2Zn4", "space_group": "C2/m", "property": "plasma frequency and Fermi velocity", "method": {"name": "r²SCAN", "program": "The DFT code and BoltzTraP2 26.3.1", "known_error": "In our tests on 28 metals, its plasma frequencies missed the measured ones by 13% in the median and were mostly too high, most of all in the magnets Fe and FeSn, at 1.7 and 2.6 times the measured."}, "notes": ["BoltzTraP2 interpolated the bands from 2378 irreducible k-points. The sums over the Fermi surface are at 300 K, without spin–orbit coupling. The plasma frequency is Drude's, unscreened. All electrons are taken to have one mean free path λ, which isn't calculated. Correlations that make electrons heavier are left out."], "values": {"plasma_frequency_eV": 3.65, "rms_fermi_velocity_1e5_m_per_s": 4.2, "resistivity_times_mean_free_path_1e-16_ohm_m2": 16.7, "lowest_plasma_frequency_eV": 3.09, "highest_plasma_frequency_eV": 4.35, "resistivity_times_mean_free_path_along_best_axis_1e-16_ohm_m2": 12.7, "resistivity_times_mean_free_path_along_worst_axis_1e-16_ohm_m2": 21.3}, "structure": {"cell": {"a": 11.528, "b": 4.24, "c": 8.695, "beta": 110.25}, "sites": [["La", "2a", 0, 0, 0], ["La", "4i", 0.3144, 0, 0.3524], ["Ir", "4i", 0.3884, 0, 0.7311], ["Zn", "4i", 0.0345, 0, 0.372], ["Zn", "4i", 0.2785, 0, 0.9438]], "relaxed_in": "r²SCAN", "starting_structure": "a calculated one from the Alexandria database"}, "ground_state": {"method": "r²SCAN", "program": "dft", "energy_above_hull_meV_per_atom": 18, "magnetic_order": "none"}, "notes_on_the_results": {"notes": ["The plasma frequency is 4.35 eV along b, 3.39 at 14° from [10−1] and 3.09 at 3° from [101], with a root mean square of 3.65. On their own k-mesh, these sums have 0.64 states per eV and atom at the Fermi level.", "The resistivity times λ is 12.7 × 10⁻¹⁶ Ω m² along b, 18.5 at 11° from [10−1] and 21.3 at 6° from [101], with a harmonic mean of 16.7."]}, "run_times": {"this_property": ["r²SCAN single point with band energies, 8 runs (9 atoms, 240 k-points): from 11 s (bands at 134 k-points) to 37 s (bands at 1,189 k-points) on 16 vCPUs (AMD EPYC), summing to 3.5 min.", "BoltzTraP2, band interpolation and Boltzmann transport, 4 runs (9 atoms, 6 bands): from 4 s (134 irreducible k-points) to 36 s (2,378 irreducible k-points) on 4 vCPUs (AMD EPYC), summing to 52 s.", "Together these used 60 vCPU-minutes."]}}